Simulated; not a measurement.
{"formula": "K2BaPbF8", "space_group": "P2/m", "property": "band gap", "method": {"name": "HSE06, without phonons or spin–orbit coupling, but for the values that name the coupling", "program": "dft"}, "notes": ["The change that spin–orbit coupling makes to the gap is from HSE06 made self-consistent with it.", "Coordinates of k are in the reciprocal axes of the conventional cell."], "values": {"band_gap_eV": 4.02, "gap_type": "indirect, but nearly direct", "valence_top_at": "zone-boundary point k = (0, 0.5, 0.5)", "conduction_bottom_at": "Γ", "least_direct_gap_eV": 4.04, "least_direct_gap_at": "Γ", "band_gap_with_spin_orbit_eV": 4.04, "gap_type_with_spin_orbit": "direct, or nearly so", "least_direct_gap_with_spin_orbit_eV": 4.04}, "structure": {"cell": {"a": 4.267, "b": 8.188, "c": 6.101, "beta": 95.86}, "sites": [["K", "2i", 0, 0.2542, 0], ["Ba", "1g", 0.5, 0, 0.5], ["Pb", "1h", 0.5, 0.5, 0.5], ["F", "2m", 0.026, 0, 0.746], ["F", "2n", 0.0708, 0.5, 0.3021], ["F", "4o", 0.4389, 0.3013, 0.7117]], "relaxed_in": "r²SCAN", "starting_structure": "a calculated one from the Alexandria database"}, "ground_state": {"method": "r²SCAN", "program": "dft", "energy_above_hull_meV_per_atom": 51, "band_gap_eV": 2.7, "band_gap_with_spin_orbit_eV": 2.71, "magnetic_order": "none"}, "notes_on_the_results": {"on_the_method": {"known_error": "In our tests on ten ionic halides to which it gave 4 to 6 eV, HSE06 was 1.1 to 2.6 eV narrower than the measured band gap."}}, "run_times": {"this_property": ["HSE06 single point with band energies, 2 runs (12 atoms): 8 s (16 k-points, bands at 2 k-points) and 11 s (48 k-points, bands at 5 k-points) on 16 vCPUs.", "HSE06+SOC single point with band energies (12 atoms, 16 k-points, bands at 2 k-points): 43 s on 16 vCPUs (Intel Xeon).", "Together these used 17 vCPU-minutes."]}}